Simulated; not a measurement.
{"formula": "BaBiO3", "space_group": "Imma", "property": "electric field gradients and quadrupole couplings", "method": {"name": "r²SCAN", "program": "dft", "known_error": "In our tests on 74 crystals, 83 quadrupole couplings of various elements lay typically 10% from the measured ones, and within 25% four times in five, though small ones can be far off."}, "notes": ["The gradients are for atoms at rest. Vzz is the tensor's principal value of largest size. A coupling is the size of eQVzz/h, for the isotope's tabulated quadrupole moment Q (Stone, IAEA, INDC(NDS)-0833, 2021, and for Bi arXiv:2503.19488). A site's number counts its element's sites in the structure's order. The gradients are calculated with harder PAW data than usual, which can change the gradients at elements other than Bi by about a tenth.", "Spin–orbit coupling is left out, which can move the gradients at and beside Bi. In our tests it moved some heavy elements' by next to nothing, and Bi's in Bi₂Se₃ by over half."], "caution": "Some of these results are doubtful; see the notes after them.", "values": {"sites": {"Ba": {"Vzz_1e21_V_per_m2": -5.75, "asymmetry": 0.58, "isotope": "137Ba", "quadrupole_coupling_size_MHz": 32.8, "highest_NQR_line_MHz": 17.3}, "Bi": {"Vzz_1e21_V_per_m2": -1.62, "asymmetry": 0.02, "Vzz_axis": "at 47° to its shortest bond (to O)", "isotope": "209Bi", "quadrupole_coupling_size_MHz": 16.5, "highest_NQR_line_MHz": 2.75}, "O1": {"Vzz_1e21_V_per_m2": 11.3, "asymmetry": 0.06, "isotope": "17O", "quadrupole_coupling_size_MHz": 6.99, "highest_NQR_line_MHz": 2.1}, "O2": {"Vzz_1e21_V_per_m2": 11.6, "asymmetry": 0.01, "isotope": "17O", "quadrupole_coupling_size_MHz": 7.18, "highest_NQR_line_MHz": 2.15}}}, "structure": {"cell": {"a": 6.153, "b": 8.701, "c": 6.191}, "sites": [["Ba", "4e", 0, 0.25, 0.4948], ["Bi", "4a", 0, 0, 0], ["O", "4e", 0, 0.25, 0.9322], ["O", "8g", 0.25, 0.0359, 0.25]], "relaxed_in": "r²SCAN", "starting_structure": "a calculated one from the Open Quantum Materials Database"}, "ground_state": {"method": "r²SCAN", "program": "dft", "energy_above_hull_meV_per_atom": 13, "magnetic_order": "none"}, "notes_on_the_results": {"notes": ["Among the atoms of Bi, Vzz lies along 2 different directions.", "By Löwdin's projections, Bi's p orbital along the axis of Vzz holds 0.55 electrons, and the two across it 0.56 each on average. These counts move charge from anions to cations, so they compare only between sites with like neighbours, and to about 0.03 electron. In our tests an imbalance of under 0.2 electron followed the gradient poorly.", "At Ba, O1 and O2, a coarser mesh of k-points may change the gradient by up to a quarter, or by 0.04 × 10²¹ V/m² where it is small.", "The remaining notes are on the crystal's structure and ground state.", "The crystal's relaxation began in space group Pnma with 20 atoms in the primitive cell, and ended within 0.03 Å of the higher symmetry of space group Imma.", "The crystal lies 13 meV per atom above another structure of this formula, a measured one (COD 2100570) in space group C2/m.", "By the formula's charges, its Bi has a partly filled s shell, so in the real crystal those ions may split into two valences and open a gap. In our tests BaBiO₃, SrBiO₃ and BiO₂ were metals with one Bi site, but had gaps in lower forms with two."]}, "run_times": {"this_property": ["r²SCAN single point with electric field gradients, 2 runs (10 atoms, 800 eV cutoff): 24 s (1,152 k-points) and 35 s (2,400 k-points) on 16 vCPUs (AMD EPYC).", "r²SCAN single point (10 atoms, 8×8×8 k-mesh): 21 s on 4 vCPUs (AMD EPYC).", "Together these used 17 vCPU-minutes."]}}